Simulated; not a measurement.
{"formula": "Bi2Ge3O9", "space_group": "P6_3/m", "property": "the elastic constants, and the bulk, shear and Young's moduli", "method": {"name": "small strains, starting from the crystal as relaxed in SCAN", "program": "VASP 6.6.1", "run_in": "SCAN", "as_run": ["VASP strained the relaxed crystal, in SCAN."], "in_general": "The cell is strained slightly along each independent direction, its atoms are relaxed, and the elastic constants are read from the stresses, in the ground state's own method and magnetic order. The moduli are Hill's means for a dense polycrystal at 0 K. They say how a perfect crystal gives at first, and nothing of when it yields or breaks. Our DFT code, VASP or ABINIT gives the forces and stresses, and our own scripts fit the constants to them. Outside our DFT code they also relax the atoms, and they correct VASP's stress for its cutoff."}, "notes": ["VASP strained the relaxed crystal, in SCAN."], "structure": {"cell": {"a": 6.969, "c": 9.936}, "sites": [["Bi", "4f", "1/3", "2/3", 0.0276], ["Ge", "6h", 0.2925, 0.0739, 0.25], ["O", "6h", 0.0659, 0.7974, 0.25], ["O", "12i", 0.0758, 0.6475, 0.6029]], "relaxed_in": "SCAN", "starting_structure": "a measured one from the Crystallography Open Database"}, "values": {"bulk_modulus_in_GPa": 52, "shear_modulus_in_GPa": 34, "Young's_modulus_in_GPa": 84}, "notes_on_the_results": {"notes": ["Elastic constants in GPa (atoms relaxed under strains of about 1%, x along a and y in the plane of a and b): C₁₁ = 111, C₁₂ = 21.5, C₁₃ = 32.5, C₃₃ = 74.5, C₄₄ = 30.4.", "A polycrystal, by Hill's mean: bulk modulus 51.8 GPa, shear modulus 34.2 GPa, Young's modulus 84.1 GPa, Poisson's ratio 0.23."]}, "run_times": {"this_calculation": ["The learned potential PET-OMat, finite-difference Hessian to precondition DFT's relaxation, 5 runs (28 atoms): 9 to 16 s each on 4 vCPUs (AMD EPYC), summing to 65 s.", "VASP, SCAN relaxation in a fixed cell for the elastic constants, 3 runs (28 atoms, 75 k-points): from 5.0 min (1 step) to 34 min (5 steps) on 16 vCPUs (Intel Xeon), summing to 66 min.", "VASP, SCAN relaxation in a fixed cell for the elastic constants, 2 runs (28 atoms, 75 k-points): 47 min (6 steps) and 52 min (7 steps) on 32 vCPUs (AMD EPYC).", "Together these used 71 vCPU-hours."]}}